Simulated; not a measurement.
{"title": "The resistivity that dilute P adds to Mo", "method": "Plane-wave PAW DFT in our DFT code, at 570 eV with a Fermi–Dirac smearing of 0.1 eV. In a small cell of 64 sites, r²SCAN relaxed each defect from one or more shaken starts with no symmetry, and the lowest end was searched for lower electronic and magnetic states in each functional but LAK, which is run without spin, and only where r²SCAN finds no moment. A moment that gains under 0.01 eV is dropped. That form, and up to two within 0.2 eV of it, were then relaxed with their symmetry held in a large cell of 216 sites at the crystal's own lattice, which chose between them. The resistivity is that of a lone defect in the infinite metal, to all orders in the large cell's self-consistent potential (on 3×3×3 k-points), and is averaged over its equivalent sites and orientations. One at.% is one defect for each 100 of the crystal's atoms. PBEsol, RPBE and LAK take the same structure, scaled to their own volume of the crystal. It's the cold, dilute limit, with no phonons, clusters or Kondo effect, and with no spin–orbit coupling unless that is named.", "our tests": "In our r²SCAN tests on about ten symmetric defects in six good metals, a denser mesh or a smearing of 0.04 eV changed the resistivity by at most 2%, and a cell of half the size by at most 4% (or 5% for one very weak scatterer). On 28 impurities' places, about twice as many fresh starts of the same kinds found nothing lower by more than about 0.01 eV, but other kinds of start often did. The functionals' spread is no bound on the error. Every guest between the sites also had a separate search, which began with it in a host atom's place. That found a lower form for about one in twelve, all in compounds, and their records give that form or tell of it. About half of all the guests between the sites also had a wider search in VASP, which led to a form lower than ours for about 4% of them, so some of the rest probably have one too. Where H, B, C, N, O, F, P, S, Cl or Ar stands for a host atom, it was also searched from farther off that site. That found a lower form or pair at about one site in five, as their records say. Other guests had that search only in a few roomy hosts. About 600 of the searched sites also had a wider search in VASP, which led to a still lower form or pair at about 4% of them, so some of the rest probably have one too.", "lab check": "This method passed its lab check on elemental metals. The main method differed from the measured residual resistivities of 67 solutes and vacancies, in 12 elemental metals, by 30% on average, where our limit for passing is 35%. The 6 vacancies were off by a factor of 1.6 on average (5 too high), and the 12 solutes in cobalt by a factor of 1.6 on average (11 too low). The worst was a magnetic solute, too low by a factor of 4.9 in r²SCAN, but within a quarter in three other functionals. The main method differed from 6 less certain values, among them Ru's only two, by a factor of 2.3 on average. We found no measurement for Rh, Ir or a compound.", "host": {"formula": "Mo", "structure": "bcc", "space group": "Im-3m (229)", "a, b and c in r²SCAN, Å": [3.151, 3.151, 3.151]}, "defects": [{"defect": "P between the sites", "the added resistivity in the dilute limit, in µΩ·cm per at.%, as a mean over directions": {"r²SCAN": 11.1, "PBEsol": 10.3, "RPBE": 10.9, "LAK": 12.4}, "the methods' range, as % of their mean": 19, "that resistivity from the small cell, in r²SCAN": {"relaxed": 11.3}, "the relaxed defect, in r²SCAN": {"nearest atoms' distances from it, Å (and those of their sites in the perfect crystal)": ["2 Mo at 2.16 (1.58)", "4 Mo at 2.31 (2.23)"], "largest move of a host atom, Å": 0.59, "swelling of the crystal at a fixed number of sites, Å³, from the stress": 20.1, "Bader charge, e": -1.07}, "search": {"starts": 3, "of which ended in this form": 3}, "doubts": ["Some of these results are doubtful; see the notes after them."], "notes_on_the_results": {"doubts": ["Its r²SCAN energy of formation is about 0.3 eV lower than in the small cell, and so may not have converged."]}}, {"defect": "P on the Mo site", "the added resistivity in the dilute limit, in µΩ·cm per at.%, as a mean over directions": {"r²SCAN": 6.83, "PBEsol": 6.26, "RPBE": 6.73, "LAK": 7.89}, "the methods' range, as % of their mean": 24, "that resistivity from the small cell, in r²SCAN": {"relaxed": 6.9, "with the host's atoms left on their sites": 6.9}, "the relaxed defect, in r²SCAN": {"nearest atoms' distances from it, Å (and those of their sites in the perfect crystal)": ["8 Mo at 2.72 (2.73)", "6 Mo at 3.14 (3.15)"], "largest move of a host atom, Å": 0.02, "swelling of the crystal at a fixed number of sites, Å³, from the stress": -4.4, "Bader charge, e": -1.03}, "search": {"starts": 2, "of which ended in this form": 2}}], "where it sits": {"about": "Each place's energy over the lowest one's, in eV, with any host atom that it replaces returned to the crystal. Vibrations are left out, and this doesn't say how much dissolves.", "between the sites": {"r²SCAN": 3.73, "PBEsol": 3.99, "RPBE": 3.47}, "on the Mo site": {"r²SCAN": 0.0, "PBEsol": 0.0, "RPBE": 0.0}}, "series": ["The resistivity of P between the sites in conductors for wiring", "The resistivity of foreign atoms between the sites of Mo", "The resistivity of P in place of an atom in conductors for wiring", "The resistivity of foreign atoms on the Mo site of Mo"], "structures, in r²SCAN": {"crystal": {"primitive vectors, Å": [[-1.5755, 1.5755, 1.5755], [1.5755, -1.5755, 1.5755], [1.5755, 1.5755, -1.5755]], "atoms, Å": ["Mo 0 0 0"], "supercell, in primitive vectors": [[6, 0, 0], [0, 6, 0], [0, 0, 6]]}, "P between the sites": {"place in the crystal, Å": [1.576, 1.576, 0.0], "nearest atoms, from there": ["P 0 0 0", "Mo 0 0 -2.161", "Mo 0 0 2.161", "Mo -1.634 -1.634 0", "Mo 1.634 -1.634 0", "Mo -1.634 1.634 0", "Mo 1.634 1.634 0", "Mo 0 -3.166 1.613", "Mo 3.166 0 -1.613", "Mo -3.166 0 -1.613", "Mo -3.166 0 1.613", "Mo 0 3.166 -1.613", "Mo 3.166 0 1.613", "Mo 0 3.166 1.613", "Mo 0 -3.166 -1.613", "Mo 1.639 1.639 -3.229", "Mo -1.639 1.639 -3.229", "Mo -1.639 -1.639 3.229", "Mo 1.639 -1.639 3.229", "Mo -1.639 1.639 3.229", "Mo 1.639 1.639 3.229", "Mo 1.639 -1.639 -3.229", "Mo -1.639 -1.639 -3.229"]}, "P on the Mo site": {"place in the crystal, Å": [0.0, 0.0, 0.0], "nearest atoms, from there": ["P 0 0 0", "Mo 1.57 1.57 -1.57", "Mo -1.57 -1.57 1.57", "Mo 1.57 -1.57 1.57", "Mo -1.57 1.57 -1.57", "Mo -1.57 1.57 1.57", "Mo 1.57 1.57 1.57", "Mo 1.57 -1.57 -1.57", "Mo -1.57 -1.57 -1.57", "Mo 3.135 0 0", "Mo -3.135 0 0", "Mo 0 3.135 0", "Mo 0 0 3.135", "Mo 0 -3.135 0", "Mo 0 0 -3.135", "Mo 0 -3.15 3.15", "Mo 0 3.15 -3.15", "Mo -3.15 0 3.15", "Mo 3.15 3.15 0", "Mo 3.15 0 3.15", "Mo -3.15 3.15 0", "Mo 0 3.15 3.15", "Mo 0 -3.15 -3.15", "Mo 3.15 0 -3.15", "Mo 3.15 -3.15 0", "Mo -3.15 0 -3.15", "Mo -3.15 -3.15 0"]}}, "run_times": ["r²SCAN relaxation of the perfect crystal in our DFT code (1 atoms): 5 s on 8 vCPUs (AMD EPYC).", "r²SCAN relaxations from several starts, without symmetry, in our DFT code, 2 runs (64 to 65 atoms): 1,397 to 1,637 s each on 16 vCPUs (AMD EPYC).", "r²SCAN search for lower electronic states in our DFT code, 2 runs (64 to 65 atoms): 1,158 to 1,705 s each on 16 vCPUs (AMD EPYC).", "PBEsol stresses of the perfect crystal, for its volume, in our DFT code (1 atoms): 10 s on 8 vCPUs (AMD EPYC).", "PBEsol search for lower electronic states in our DFT code, 2 runs (64 to 65 atoms): 218 to 524 s each on 16 vCPUs (AMD EPYC).", "RPBE stresses of the perfect crystal, for its volume, in our DFT code (1 atoms): 6 s on 8 vCPUs (AMD EPYC).", "RPBE search for lower electronic states in our DFT code, 2 runs (64 to 65 atoms): 234 to 762 s each on 16 vCPUs (AMD EPYC, Intel Xeon).", "r²SCAN relaxation in our DFT code, 2 runs (216 to 217 atoms): 200 to 220 s each on 16 vCPUs (AMD EPYC).", "r²SCAN residual resistivity in our DFT code, 5 runs (64 to 217 atoms): 47 to 714 s each on 16 vCPUs (AMD EPYC).", "PBEsol residual resistivity in our DFT code, 2 runs (216 to 217 atoms): 364 to 384 s each on 16 vCPUs (AMD EPYC).", "RPBE residual resistivity in our DFT code, 2 runs (216 to 217 atoms): 483 to 557 s each on 16 vCPUs (AMD EPYC).", "LAK stresses of the perfect crystal, for its volume, in our DFT code (1 atoms): 7 s on 8 vCPUs (AMD EPYC).", "LAK residual resistivity in our DFT code, 2 runs (216 to 217 atoms): 547 to 641 s each on 16 vCPUs (AMD EPYC).", "r²SCAN single point on the perfect supercell in our DFT code, 2 runs (64 to 216 atoms): 11 to 47 s each on 16 vCPUs (AMD EPYC).", "PBEsol single point on the perfect supercell in our DFT code (216 atoms): 40 s on 16 vCPUs (AMD EPYC).", "RPBE single point on the perfect supercell in our DFT code (216 atoms): 51 s on 16 vCPUs (AMD EPYC).", "r²SCAN stresses of the perfect crystal, for its volume, in our DFT code (1 atoms): 6 s on 8 vCPUs (AMD EPYC)."]}